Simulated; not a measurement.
{"formula": "C18H9BO3", "space_group": "C2/c", "property": "refractive index and optical absorption", "method": {"name": "r²SCAN+rVV10 by independent particles, moved to HSE06's gap, without excitons, local fields, phonons or spin–orbit coupling", "program": "dft", "known_error": "In our tests on three crystals of molecules or rare-gas atoms the refractive index was 6 to 9% too high, partly because their relaxed cells are denser than the measured ones."}, "notes": ["Local fields, which are strong in a molecule or a molecular ion, would lower the index most along its bonds, and can halve the birefringence, though they hardly changed a carbonate's.", "The onsets rest on HSE06's gap, which is too narrow in such crystals, and leave out excitons, which lower a real edge and so take back much of that error, or reverse it. In our two tests, that gap lay 0.3 and 0.4 eV above the measured edge of absorption.", "Coordinates of k are in the reciprocal axes of the conventional cell.", "The remaining notes are on the crystal's structure and ground state.", "In a crystal of molecules, the gap in r²SCAN+rVV10 was typically 35 to 45% narrower than by G₀W₀ in our tests."], "structure": {"cell": {"a": 16.772, "b": 10.361, "c": 7.145, "beta": 110.31}, "sites": [["C", "4e", 0, 0.005, 0.25], ["C", "4e", 0, 0.7447, 0.25], ["C", "8f", 0.0724, 0.1922, 0.8726], ["C", "8f", 0.0732, 0.0581, 0.8736], ["C", "8f", 0.072, 0.3993, 0.3726], ["C", "8f", 0.0746, 0.4668, 0.8772], ["C", "8f", 0.1423, 0.3311, 0.4934], ["C", "8f", 0.1442, 0.3959, 0.9953], ["C", "8f", 0.2121, 0.4033, 0.613], ["C", "8f", 0.2153, 0.4616, 0.1174], ["H", "4e", 0, 0.1096, 0.25], ["H", "8f", 0.1277, 0.004, 0.9669], ["H", "8f", 0.1437, 0.2266, 0.4972], ["H", "8f", 0.2287, 0.0888, 0.7874], ["H", "8f", 0.2332, 0.1492, 0.2896], ["B", "4e", 0, 0.6036, 0.25], ["O", "4e", 0, 0.335, 0.25], ["O", "8f", 0.1424, 0.2619, 0.9915]], "relaxed_in": "r²SCAN+rVV10", "starting_structure": "a measured one from the Crystallography Open Database"}, "values": {"refractive_index_at_long_wavelengths": 1.97, "electronic_permittivity": 3.9, "refractive_index_at_589_nm": 2.07, "refractive_index_at_589_nm_by_polarisation": {"at 22° from c": 1.56, "along b": 2.28, "at 42° from a": 2.29}, "birefringence_at_long_wavelengths": 0.624, "birefringence_at_589_nm": 0.732, "abbe_number": 12, "onset_of_direct_absorption_at_1_per_μm_eV": 3.5, "onset_above_band_gap_eV": 0.05, "onset_of_direct_absorption_at_10_per_μm_eV": 3.56, "direct_absorption_at_589_nm_per_μm": 0, "efficiency_of_an_ideal_solar_cell_0.5_μm_thick_by_direct_absorption_percent": 1.2}, "ground_state": {"method": "r²SCAN+rVV10", "program": "dft", "energy_above_hull_meV_per_atom": 332, "magnetic_order": "none"}, "notes_on_the_results": {"notes": ["Every transition is moved up by 0.63 eV, which makes the least direct gap 3.50 eV, as in HSE06. The band gap in HSE06 is 3.45 eV, and without phonons nothing is absorbed between the two.", "The transition across r²SCAN+rVV10's least direct gap, at a point near k = (0.57, 0, −0.02), is weak: its Kane energy 2|p|²/m is 0.29 eV, as a mean over polarisations. The first transition at that point whose mean Kane energy is 1 eV or more lies 0.78 eV higher. But absorption is strong just above that gap, so the transition across the least direct gap doesn't describe the edge.", "Some polarisation reaches 1 per μm at 3.50 eV, and at 3.99 eV all of them do, a spread of 0.49 eV. The first polarisation lies along b and the last at 17° from c, 90° apart.", "Up to 11 eV, the mean ε₂, smoothed by 0.1 eV, has 5 peaks, of which the lowest in energy and the most prominent are 3.2 at 4.0 eV, 9.5 at 4.9 eV, 5.6 at 5.8 eV and 2.1 at 7.4 eV."]}, "run_times": {"this_property": ["HSE06 single point with band energies (62 atoms, 30 k-points, bands at 7 k-points): 53 s on 32 vCPUs (Intel Xeon).", "r²SCAN+rVV10 single point with independent-particle optics (62 atoms, 32 k-points, 8-point k-mesh for the optics, 247 bands, k·p interpolation between the k-points): 22 s on 16 vCPUs (AMD EPYC).", "r²SCAN+rVV10 single point with independent-particle optics (62 atoms, 32 k-points, 1 k-point for the optics, 86 empty bands): 19 s on 16 vCPUs (AMD EPYC).", "Together these used 39 vCPU-minutes."]}}